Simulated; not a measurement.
{"formula": "Cu2Sb", "space_group": "C2/m", "property": "Bader charges", "method": {"name": "r²SCAN+rVV10, with Bader's analysis of the density", "program": "our DFT code", "known_error": "In our tests on over 100 crystals, our DFT code's and VASP's mean charges of an element differed by 0.01 e in the median, and by about 0.3 e at most, in perchlorates, where our DFT code's match a calculation with all the electrons."}, "notes": ["A Bader charge is not an oxidation state: in a salt it's usually smaller, and in an alloy it also counts how the atoms share the space.", "Our own script averages the atoms' charges, and gives any maximum of the density on a bond between two like atoms of a non-metal or metalloid to those atoms.", "Electrons between the atoms, as in an electride, count as an atom's unless the density has a maximum there.", "The values leave out spin–orbit coupling."], "caution": "The crystal's structure or ground state is in some doubt; see the notes after the results.", "values": {"mean_charges_e": {"Cu": -0.01, "Sb": 0.02}, "mean_basin_volumes_Å3": {"Cu": 13.0, "Sb": 24.3}}, "structure": {"cell": {"a": 8.301, "b": 3.942, "c": 6.338, "beta": 104.1}, "sites": [["Cu", "4i", 0.1014, 0, 0.1847], ["Cu", "4i", 0.3833, 0, 0.0816], ["Sb", "4i", 0.1796, 0, 0.6771]], "relaxed_in": "r²SCAN+rVV10", "starting_structure": "a calculated one from the Alexandria database"}, "ground_state": {"method": "r²SCAN+rVV10", "program": "our DFT code", "energy_above_hull_meV_per_atom": 89, "magnetic_order": "none"}, "notes_on_the_results": {"notes": ["The remaining notes are on the crystal's structure and ground state.", "The crystal's strongest bonds, judged by their lengths, formed layers before its relaxation, and now form a three-dimensional network.", "Started from a learned potential's guess instead, DFT relaxes the crystal into another form, with space group R-3m and 18.33 Å³ per atom, which is 5 meV per atom lower.", "Another structure of this formula, a measured one (COD 9008317) in space group P4/nmm, lies 66 meV per atom below the crystal."]}, "run_times": {"this_property": ["Our DFT code, r²SCAN+rVV10 single point with Bader charges (6 atoms, 1,029 k-points): 11 s on 16 vCPUs (AMD EPYC)."]}}